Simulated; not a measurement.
{"series": "Fluorite oxides with 2 Ce on cation sites, in a cell of 32 formula units, as a (111) film at -1% strain", "what_changes": "the host", "about": "These values are gathered from the members' own records, and the series may have further members that aren't given here. A pair of members is compared in the methods that have both. The methods disagree on it if two put it in opposite orders, each by more than any stated margin, and it's otherwise too close to tell if one is within that margin. Signs are counted likewise. A percentage is null where the mean size is within the margin. Agreement between methods doesn't show that they're right.", "quantities": [{"quantity": "the monoclinic (P2₁/c) phase's energy over that of the polar phase in the film's named orientation, in meV per formula unit", "methods_and_checks": ["DFT, from structures that the learned potential PET-MAD proposed. Each semilocal functional has its own relaxations, and any other method is a single point on those of r²SCAN+rVV10. A film is a bulk cell, strained from its own composition's stress-free polar phase. This phase takes its lowest orientation on that plane in r²SCAN+rVV10, while the polar one that it's set against isn't turned. The other methods mostly keep that orientation, which needn't be their lowest. The nearest checks against measurements follow, for r²SCAN+rVV10. The tetragonal phase's energy over the monoclinic's at 0 K, against the heats of that change in hot HfO2 and ZrO2: 28% too high on 2 values (mark 30%); the change is 98% off. This missed our marks. Whether the dopants with which one lab found a high remanent polarisation (Y, La, Sr, Ba, Nd, Sm and Er) favour polar over monoclinic HfO2, at 6.25%, more than those with a low one (Al, Ga, In, Mg, Co and Ni): 42 of 42 pairs go the right way. This met our marks. The order within either group wasn't tested. Which way HfO2's phases move with more Y, Sr, Ba, Mg or Ce, against experiment: 5 of 6 go the right way. This met our marks. The wrong one is Mg's."], "members": [{"member": "Hf0.5Zr0.5O2", "note": "A cell that was begun as the Pbcn phase ended nearest to the monoclinic one, 2.2 meV per formula unit lower in r²SCAN+rVV10, and isn't counted. Its own record lists a doubt. The cell that is listed as the monoclinic phase is strongly distorted, and lies 41% of the way to the tetragonal phase. In LDA, the monoclinic phase relaxed to a structure nearer to the polar phase.", "r²SCAN": 14.1, "PBEsol": 23.1, "HSE06": 2.1}, {"member": "HfO2", "note": "Its own record lists a doubt. The cell that is listed as the monoclinic phase is strongly distorted, and lies 36% of the way to the tetragonal phase.", "r²SCAN": 14.2, "PBEsol": 24.2, "LDA": 43.7, "HSE06": -0.4}, {"member": "ZrO2", "note": "No value, as the monoclinic phase relaxed to a structure nearer to the tetragonal phase."}]}, {"quantity": "the tetragonal (P4₂/nmc) phase's energy over that of the polar phase in the film's named orientation, in meV per formula unit", "methods_and_checks": ["DFT, from structures that the learned potential PET-MAD proposed. Each semilocal functional has its own relaxations, and any other method is a single point on those of r²SCAN+rVV10. A film is a bulk cell, strained from its own composition's stress-free polar phase. This phase takes its lowest orientation on that plane in r²SCAN+rVV10, while the polar one that it's set against isn't turned. The other methods mostly keep that orientation, which needn't be their lowest. The nearest checks against measurements follow, for r²SCAN+rVV10. The tetragonal phase's energy over the monoclinic's at 0 K, against the heats of that change in hot HfO2 and ZrO2: 28% too high on 2 values (mark 30%); the change is 98% off. This missed our marks. Whether the dopants with which one lab found a high remanent polarisation (Y, La, Sr, Ba, Nd, Sm and Er) favour polar over monoclinic HfO2, at 6.25%, more than those with a low one (Al, Ga, In, Mg, Co and Ni): 42 of 42 pairs go the right way. This met our marks. The order within either group wasn't tested. Which way HfO2's phases move with more Y, Sr, Ba, Mg or Ce, against experiment: 5 of 6 go the right way. This met our marks. The wrong one is Mg's."], "members": [{"member": "Hf0.5Zr0.5O2", "r²SCAN+rVV10": 38.4, "r²SCAN": 41.7, "PBEsol": 34.0, "LDA": 20.2, "HSE06": 38.4}, {"member": "HfO2", "note": "Its own record lists a doubt. The cell that is listed as tetragonal is so only on average. It has distorted with the cell's own period, and only 0% of the Hf and Zr that could have eight bonds keep them. An undistorted tetragonal phase would lie higher. In r²SCAN, the tetragonal phase distorted past our own limits for counting it as that phase. In PBEsol, the tetragonal phase distorted past our own limits for counting it as that phase.", "r²SCAN+rVV10": 60.5, "LDA": 55.5, "HSE06": 29.8}, {"member": "ZrO2", "r²SCAN+rVV10": 12.7, "r²SCAN": 17.5, "PBEsol": 10.7, "LDA": -7.7, "HSE06": 18.9}], "agreement": {"margin": 2.0, "all methods": {"on_each_member's_sign": {"agree": 2, "disagree": 1}, "on_each_pair's_order": {"agree": 2, "disagree": 1}}, "LDA against r²SCAN+rVV10": {"on_each_member's_sign": {"agree": 2, "disagree": 1}, "on_each_pair's_order": {"agree": 3, "disagree": 0}, "mean_difference": -14.5, "mean_absolute_difference_as_percent_of_the_mean_size": 39.1, "mean_absolute_difference_in_changes_between_members_as_percent_of_their_mean_size": 32.2}, "HSE06 against r²SCAN+rVV10": {"on_each_member's_sign": {"agree": 3, "disagree": 0}, "on_each_pair's_order": {"agree": 2, "disagree": 1}, "mean_difference": -8.17, "mean_absolute_difference_as_percent_of_the_mean_size": 33.1, "mean_absolute_difference_in_changes_between_members_as_percent_of_their_mean_size": 77.2}, "r²SCAN against r²SCAN+rVV10": {"on_each_member's_sign": {"agree": 2, "disagree": 0}, "on_each_pair's_order": {"agree": 1, "disagree": 0}, "mean_difference": 4.05, "mean_absolute_difference_as_percent_of_the_mean_size": 15.9, "mean_absolute_difference_in_changes_between_members_as_percent_of_their_mean_size": 5.8}, "PBEsol against r²SCAN+rVV10": {"on_each_member's_sign": {"agree": 2, "disagree": 0}, "on_each_pair's_order": {"agree": 1, "disagree": 0}, "mean_difference": -3.2, "mean_absolute_difference_as_percent_of_the_mean_size": 12.5, "mean_absolute_difference_in_changes_between_members_as_percent_of_their_mean_size": 9.3}}}, {"quantity": "the best-oriented polar phase's energy over that of the polar phase in the film's named orientation, in meV per formula unit", "methods_and_checks": ["DFT, from structures that the learned potential PET-MAD proposed. Each semilocal functional has its own relaxations, and any other method is a single point on those of r²SCAN+rVV10. A film is a bulk cell, strained from its own composition's stress-free polar phase. This phase takes its lowest orientation on that plane in r²SCAN+rVV10, while the polar one that it's set against isn't turned. The other methods mostly keep that orientation, which needn't be their lowest. The nearest checks against measurements follow, for r²SCAN+rVV10. The tetragonal phase's energy over the monoclinic's at 0 K, against the heats of that change in hot HfO2 and ZrO2: 28% too high on 2 values (mark 30%); the change is 98% off. This missed our marks. Whether the dopants with which one lab found a high remanent polarisation (Y, La, Sr, Ba, Nd, Sm and Er) favour polar over monoclinic HfO2, at 6.25%, more than those with a low one (Al, Ga, In, Mg, Co and Ni): 42 of 42 pairs go the right way. This met our marks. The order within either group wasn't tested. Which way HfO2's phases move with more Y, Sr, Ba, Mg or Ce, against experiment: 5 of 6 go the right way. This met our marks. The wrong one is Mg's."], "members": [{"member": "Hf0.5Zr0.5O2", "r²SCAN+rVV10": 0.0, "r²SCAN": 0.0, "PBEsol": 0.0, "LDA": 0.0, "HSE06": 0.0}, {"member": "HfO2", "r²SCAN+rVV10": 0.0, "r²SCAN": 0.0, "PBEsol": 0.0, "LDA": 0.0, "HSE06": 0.0}, {"member": "ZrO2", "r²SCAN+rVV10": 0.0, "r²SCAN": 0.0, "PBEsol": 0.0, "LDA": 0.0, "HSE06": 0.0}], "agreement": {"margin": 2.0, "all methods": {"on_each_member's_sign": {"agree": 0, "disagree": 0, "too_close_to_tell": 3}, "on_each_pair's_order": {"agree": 0, "disagree": 0, "too_close_to_tell": 3}}, "r²SCAN against r²SCAN+rVV10": {"on_each_member's_sign": {"agree": 0, "disagree": 0, "too_close_to_tell": 3}, "on_each_pair's_order": {"agree": 0, "disagree": 0, "too_close_to_tell": 3}, "mean_difference": 0.0, "mean_absolute_difference_as_percent_of_the_mean_size": null, "mean_absolute_difference_in_changes_between_members_as_percent_of_their_mean_size": null}, "PBEsol against r²SCAN+rVV10": {"on_each_member's_sign": {"agree": 0, "disagree": 0, "too_close_to_tell": 3}, "on_each_pair's_order": {"agree": 0, "disagree": 0, "too_close_to_tell": 3}, "mean_difference": 0.0, "mean_absolute_difference_as_percent_of_the_mean_size": null, "mean_absolute_difference_in_changes_between_members_as_percent_of_their_mean_size": null}, "LDA against r²SCAN+rVV10": {"on_each_member's_sign": {"agree": 0, "disagree": 0, "too_close_to_tell": 3}, "on_each_pair's_order": {"agree": 0, "disagree": 0, "too_close_to_tell": 3}, "mean_difference": 0.0, "mean_absolute_difference_as_percent_of_the_mean_size": null, "mean_absolute_difference_in_changes_between_members_as_percent_of_their_mean_size": null}, "HSE06 against r²SCAN+rVV10": {"on_each_member's_sign": {"agree": 0, "disagree": 0, "too_close_to_tell": 3}, "on_each_pair's_order": {"agree": 0, "disagree": 0, "too_close_to_tell": 3}, "mean_difference": 0.0, "mean_absolute_difference_as_percent_of_the_mean_size": null, "mean_absolute_difference_in_changes_between_members_as_percent_of_their_mean_size": null}}}, {"quantity": "the polar phase's gap, in eV", "methods_and_checks": ["DFT, from structures that the learned potential PET-MAD proposed. Each semilocal functional has its own relaxations, and any other method is a single point on those of r²SCAN+rVV10. A film is a bulk cell, strained from its own composition's stress-free polar phase. The gap counts a defect's level. The nearest checks against measurements follow. The HSE06 gap, against a film of Hf0.5Zr0.5O2: 6% too high on 1 value (mark 10%). This met our marks."], "members": [{"member": "Hf0.5Zr0.5O2", "r²SCAN+rVV10": 2.42, "r²SCAN": 2.37, "PBEsol": 2.13, "LDA": 2.19, "HSE06": 4.04}, {"member": "HfO2", "r²SCAN+rVV10": 2.42, "r²SCAN": 2.38, "PBEsol": 2.13, "LDA": 2.19, "HSE06": 4.06}, {"member": "ZrO2", "r²SCAN+rVV10": 2.4, "r²SCAN": 2.36, "PBEsol": 2.12, "LDA": 2.19, "HSE06": 4.02}], "agreement": {"margin": 0.03, "all methods": {"on_each_member's_sign": {"agree": 3, "disagree": 0}, "on_each_pair's_order": {"agree": 0, "disagree": 0, "too_close_to_tell": 3}}, "r²SCAN against r²SCAN+rVV10": {"on_each_member's_sign": {"agree": 3, "disagree": 0}, "on_each_pair's_order": {"agree": 0, "disagree": 0, "too_close_to_tell": 3}, "mean_difference": -0.0433, "mean_absolute_difference_as_percent_of_the_mean_size": 1.8, "mean_absolute_difference_in_changes_between_members_as_percent_of_their_mean_size": null}, "PBEsol against r²SCAN+rVV10": {"on_each_member's_sign": {"agree": 3, "disagree": 0}, "on_each_pair's_order": {"agree": 0, "disagree": 0, "too_close_to_tell": 3}, "mean_difference": -0.287, "mean_absolute_difference_as_percent_of_the_mean_size": 11.9, "mean_absolute_difference_in_changes_between_members_as_percent_of_their_mean_size": null}, "LDA against r²SCAN+rVV10": {"on_each_member's_sign": {"agree": 3, "disagree": 0}, "on_each_pair's_order": {"agree": 0, "disagree": 0, "too_close_to_tell": 3}, "mean_difference": -0.223, "mean_absolute_difference_as_percent_of_the_mean_size": 9.3, "mean_absolute_difference_in_changes_between_members_as_percent_of_their_mean_size": null}, "HSE06 against r²SCAN+rVV10": {"on_each_member's_sign": {"agree": 3, "disagree": 0}, "on_each_pair's_order": {"agree": 0, "disagree": 0, "too_close_to_tell": 3}, "mean_difference": 1.63, "mean_absolute_difference_as_percent_of_the_mean_size": 67.4, "mean_absolute_difference_in_changes_between_members_as_percent_of_their_mean_size": null}}}, {"quantity": "the barrier to uniform reversal by the tetragonal structure, in meV per formula unit", "methods_and_checks": ["DFT, from structures that the learned potential PET-MAD proposed. Each semilocal functional has its own relaxations, and any other method is a single point on those of r²SCAN+rVV10. A film is a bulk cell, strained from its own composition's stress-free polar phase. A barrier is its top over the starting state, so it leaves out the larger climb from any lower structure on the way. Barriers have no measured values. The nearest checks against measurements follow, for r²SCAN+rVV10. The steepest slope of a uniform reversal's energy against its polarisation, on the route where it's least, against the coercive fields along c of (111) HfO2 films with Ce, Y or Zr: 7.7 times as large on 5 values (mark 50%). This missed our marks. Films switch by nuclei and moving walls."], "members": [{"member": "Hf0.5Zr0.5O2", "r²SCAN+rVV10": 54.1, "r²SCAN": 52.5, "PBEsol": 49.7, "LDA": 47.8, "HSE06": 49.7}, {"member": "HfO2", "r²SCAN+rVV10": 74.4, "r²SCAN": 73.1, "PBEsol": 67.4, "LDA": 65.8, "HSE06": 66.5}, {"member": "ZrO2", "r²SCAN+rVV10": 35.4, "r²SCAN": 33.7, "PBEsol": 33.2, "LDA": 30.8, "HSE06": 32.9}], "agreement": {"margin": 2.0, "all methods": {"on_each_member's_sign": {"agree": 3, "disagree": 0}, "on_each_pair's_order": {"agree": 3, "disagree": 0}}, "r²SCAN against r²SCAN+rVV10": {"on_each_member's_sign": {"agree": 3, "disagree": 0}, "on_each_pair's_order": {"agree": 3, "disagree": 0}, "mean_difference": -1.53, "mean_absolute_difference_as_percent_of_the_mean_size": 2.8, "mean_absolute_difference_in_changes_between_members_as_percent_of_their_mean_size": 1.0}, "PBEsol against r²SCAN+rVV10": {"on_each_member's_sign": {"agree": 3, "disagree": 0}, "on_each_pair's_order": {"agree": 3, "disagree": 0}, "mean_difference": -4.53, "mean_absolute_difference_as_percent_of_the_mean_size": 8.3, "mean_absolute_difference_in_changes_between_members_as_percent_of_their_mean_size": 12.3}, "LDA against r²SCAN+rVV10": {"on_each_member's_sign": {"agree": 3, "disagree": 0}, "on_each_pair's_order": {"agree": 3, "disagree": 0}, "mean_difference": -6.5, "mean_absolute_difference_as_percent_of_the_mean_size": 11.9, "mean_absolute_difference_in_changes_between_members_as_percent_of_their_mean_size": 10.3}, "HSE06 against r²SCAN+rVV10": {"on_each_member's_sign": {"agree": 3, "disagree": 0}, "on_each_pair's_order": {"agree": 3, "disagree": 0}, "mean_difference": -4.93, "mean_absolute_difference_as_percent_of_the_mean_size": 9.0, "mean_absolute_difference_in_changes_between_members_as_percent_of_their_mean_size": 13.8}}}, {"quantity": "the barrier to uniform reversal across the cation planes, in meV per formula unit", "methods_and_checks": ["DFT, from structures that the learned potential PET-MAD proposed. Each semilocal functional has its own relaxations, and any other method is a single point on those of r²SCAN+rVV10. A film is a bulk cell, strained from its own composition's stress-free polar phase. A barrier is its top over the starting state, so it leaves out the larger climb from any lower structure on the way. Barriers have no measured values. The nearest checks against measurements follow, for r²SCAN+rVV10. The steepest slope of a uniform reversal's energy against its polarisation, on the route where it's least, against the coercive fields along c of (111) HfO2 films with Ce, Y or Zr: 7.7 times as large on 5 values (mark 50%). This missed our marks. Films switch by nuclei and moving walls."], "members": [{"member": "Hf0.5Zr0.5O2", "r²SCAN+rVV10": 141.5, "r²SCAN": 154.4, "PBEsol": 144.3, "LDA": 139.3, "HSE06": 171.8}, {"member": "HfO2", "r²SCAN+rVV10": 158.2, "r²SCAN": 172.5, "PBEsol": 157.6, "LDA": 153.5, "HSE06": 184.3}, {"member": "ZrO2", "r²SCAN+rVV10": 125.0, "r²SCAN": 137.7, "PBEsol": 130.7, "LDA": 128.0, "HSE06": 158.2}], "agreement": {"margin": 2.0, "all methods": {"on_each_member's_sign": {"agree": 3, "disagree": 0}, "on_each_pair's_order": {"agree": 3, "disagree": 0}}, "r²SCAN against r²SCAN+rVV10": {"on_each_member's_sign": {"agree": 3, "disagree": 0}, "on_each_pair's_order": {"agree": 3, "disagree": 0}, "mean_difference": 13.3, "mean_absolute_difference_as_percent_of_the_mean_size": 9.4, "mean_absolute_difference_in_changes_between_members_as_percent_of_their_mean_size": 4.8}, "PBEsol against r²SCAN+rVV10": {"on_each_member's_sign": {"agree": 3, "disagree": 0}, "on_each_pair's_order": {"agree": 3, "disagree": 0}, "mean_difference": 2.63, "mean_absolute_difference_as_percent_of_the_mean_size": 2.1, "mean_absolute_difference_in_changes_between_members_as_percent_of_their_mean_size": 19.0}, "LDA against r²SCAN+rVV10": {"on_each_member's_sign": {"agree": 3, "disagree": 0}, "on_each_pair's_order": {"agree": 3, "disagree": 0}, "mean_difference": -1.3, "mean_absolute_difference_as_percent_of_the_mean_size": 2.3, "mean_absolute_difference_in_changes_between_members_as_percent_of_their_mean_size": 23.2}, "HSE06 against r²SCAN+rVV10": {"on_each_member's_sign": {"agree": 3, "disagree": 0}, "on_each_pair's_order": {"agree": 3, "disagree": 0}, "mean_difference": 29.9, "mean_absolute_difference_as_percent_of_the_mean_size": 21.1, "mean_absolute_difference_in_changes_between_members_as_percent_of_their_mean_size": 21.4}}}, {"quantity": "the barrier on the lowest free path found, in meV per formula unit", "methods_and_checks": ["DFT, from structures that the learned potential PET-MAD proposed. Each semilocal functional has its own relaxations, and any other method is a single point on those of r²SCAN+rVV10. A film is a bulk cell, strained from its own composition's stress-free polar phase. A barrier is its top over the starting state, so it leaves out the larger climb from any lower structure on the way. On a free path the rows of atoms needn't reverse in step, so its barrier depends on the cell's size. The main method is r²SCAN+rVV10. The other methods have only the saddle that is highest in the main one. Barriers have no measured values. The nearest checks against measurements follow, for r²SCAN+rVV10. The steepest slope of a uniform reversal's energy against its polarisation, on the route where it's least, against the coercive fields along c of (111) HfO2 films with Ce, Y or Zr: 7.7 times as large on 5 values (mark 50%). This missed our marks. Films switch by nuclei and moving walls."], "members": [{"member": "Hf0.5Zr0.5O2", "r²SCAN+rVV10": 41.8, "r²SCAN": 41.5, "PBEsol": 37.8, "LDA": 32.4, "HSE06": 39.8}, {"member": "HfO2", "r²SCAN": 44.4, "PBEsol": 41.3, "LDA": 44.1, "HSE06": 44.5}, {"member": "ZrO2", "r²SCAN+rVV10": 26.8, "r²SCAN": 26.4, "PBEsol": 24.9, "LDA": 20.5, "HSE06": 26.3}]}, {"quantity": "the polarisation that reverses by the tetragonal structure, in μC/cm²", "methods_and_checks": ["DFT, from structures that the learned potential PET-MAD proposed. Each semilocal functional has its own relaxations, and any other method is a single point on those of r²SCAN+rVV10. A film is a bulk cell, strained from its own composition's stress-free polar phase. The nearest checks against measurements follow, for r²SCAN+rVV10. The polarisation by the tetragonal route, against spontaneous ones inferred from Y-doped HfO2 films: 12% off on 3 values (mark 20%). This met our marks. That polarisation, against √3 times the remanent one of (111) HfO2 films with Ce, Y or Zr: 2.1 times as large on 5 values (mark 20%); the changes are 46% off; 2 of 2 go the right way. This missed our marks. A remanent value counts only the part of a film that is polar and switches."], "members": [{"member": "Hf0.5Zr0.5O2", "r²SCAN+rVV10": 53.7, "r²SCAN": 51.6, "PBEsol": 53.8, "LDA": 55.7}, {"member": "HfO2", "r²SCAN+rVV10": 53.7, "r²SCAN": 51.7, "PBEsol": 53.7, "LDA": 55.9}, {"member": "ZrO2", "r²SCAN+rVV10": 53.1, "r²SCAN": 51.1, "PBEsol": 53.5, "LDA": 55.2}], "agreement": {"margin": 0.3, "all methods": {"on_each_member's_sign": {"agree": 3, "disagree": 0}, "on_each_pair's_order": {"agree": 0, "disagree": 0, "too_close_to_tell": 3}}, "r²SCAN against r²SCAN+rVV10": {"on_each_member's_sign": {"agree": 3, "disagree": 0}, "on_each_pair's_order": {"agree": 2, "disagree": 0, "too_close_to_tell": 1}, "mean_difference": -2.03, "mean_absolute_difference_as_percent_of_the_mean_size": 3.8, "mean_absolute_difference_in_changes_between_members_as_percent_of_their_mean_size": 16.7}, "PBEsol against r²SCAN+rVV10": {"on_each_member's_sign": {"agree": 3, "disagree": 0}, "on_each_pair's_order": {"agree": 0, "disagree": 0, "too_close_to_tell": 3}, "mean_difference": 0.167, "mean_absolute_difference_as_percent_of_the_mean_size": 0.3, "mean_absolute_difference_in_changes_between_members_as_percent_of_their_mean_size": 66.7}, "LDA against r²SCAN+rVV10": {"on_each_member's_sign": {"agree": 3, "disagree": 0}, "on_each_pair's_order": {"agree": 2, "disagree": 0, "too_close_to_tell": 1}, "mean_difference": 2.1, "mean_absolute_difference_as_percent_of_the_mean_size": 3.9, "mean_absolute_difference_in_changes_between_members_as_percent_of_their_mean_size": 33.3}}}, {"quantity": "the polarisation that reverses across the cation planes, in μC/cm²", "methods_and_checks": ["DFT, from structures that the learned potential PET-MAD proposed. Each semilocal functional has its own relaxations, and any other method is a single point on those of r²SCAN+rVV10. A film is a bulk cell, strained from its own composition's stress-free polar phase. The nearest checks against measurements follow, for r²SCAN+rVV10. The polarisation by the tetragonal route, against spontaneous ones inferred from Y-doped HfO2 films: 12% off on 3 values (mark 20%). This met our marks. That polarisation, against √3 times the remanent one of (111) HfO2 films with Ce, Y or Zr: 2.1 times as large on 5 values (mark 20%); the changes are 46% off; 2 of 2 go the right way. This missed our marks. A remanent value counts only the part of a film that is polar and switches."], "members": [{"member": "Hf0.5Zr0.5O2", "r²SCAN+rVV10": 67.3, "r²SCAN": 68.8, "PBEsol": 67.6, "LDA": 67.6}, {"member": "HfO2", "r²SCAN+rVV10": 68.2, "r²SCAN": 69.7, "PBEsol": 68.4, "LDA": 68.2}, {"member": "ZrO2", "r²SCAN+rVV10": 67.0, "r²SCAN": 68.4, "PBEsol": 67.2, "LDA": 67.3}], "agreement": {"margin": 0.3, "all methods": {"on_each_member's_sign": {"agree": 3, "disagree": 0}, "on_each_pair's_order": {"agree": 2, "disagree": 0, "too_close_to_tell": 1}}, "r²SCAN against r²SCAN+rVV10": {"on_each_member's_sign": {"agree": 3, "disagree": 0}, "on_each_pair's_order": {"agree": 2, "disagree": 0, "too_close_to_tell": 1}, "mean_difference": 1.47, "mean_absolute_difference_as_percent_of_the_mean_size": 2.2, "mean_absolute_difference_in_changes_between_members_as_percent_of_their_mean_size": 8.3}, "PBEsol against r²SCAN+rVV10": {"on_each_member's_sign": {"agree": 3, "disagree": 0}, "on_each_pair's_order": {"agree": 2, "disagree": 0, "too_close_to_tell": 1}, "mean_difference": 0.233, "mean_absolute_difference_as_percent_of_the_mean_size": 0.3, "mean_absolute_difference_in_changes_between_members_as_percent_of_their_mean_size": 8.3}, "LDA against r²SCAN+rVV10": {"on_each_member's_sign": {"agree": 3, "disagree": 0}, "on_each_pair's_order": {"agree": 2, "disagree": 0, "too_close_to_tell": 1}, "mean_difference": 0.2, "mean_absolute_difference_as_percent_of_the_mean_size": 0.3, "mean_absolute_difference_in_changes_between_members_as_percent_of_their_mean_size": 25.0}}}]}